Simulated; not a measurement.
{"formula": "CuMoBr6", "space_group": "R-3", "property": "band gap", "method": {"name": "HSE06, without phonons or spin–orbit coupling", "program": "The DFT code, with its own PAW data", "known_error": "In our tests on 44 magnetic insulators of 3d metals, HSE06 missed the measured gap, mostly an edge of absorption, by 0.7 eV on average, and was usually too wide."}, "notes": ["An atomic sphere holds only a third to three quarters of a 4d or 5d ion's spin.", "The remaining notes are on the crystal's structure and ground state.", "r²SCAN binds monovalent Cu in halides too weakly against divalent Cu and the metal, by 0.3 to 0.5 eV for each Cu atom in our tests against measurement. So it makes the real CuCl, CuBr and CuI unstable, and halides with less Cu too stable.", "r²SCAN+U+rVV10 can choose the wrong magnetic order, or give one to a crystal that really has none."], "caution": "The crystal's structure or ground state is in some doubt; see the notes after the results.", "structure": {"cell": {"a": 6.32, "c": 17.422}, "sites": [["Cu", "3a", 0, 0, 0], ["Mo", "3b", 0, 0, 0.5], ["Br", "18f", -0.0015, 0.3353, 0.5843]], "relaxed_in": "r²SCAN+U+rVV10 (U = 2.7 eV on Mo)", "starting_structure": "a calculated one from the Alexandria database"}, "values": {"band_gap_eV": 0.31, "gap_type": null, "least_direct_gap_eV": null, "sizes_of_the_largest_moments_within_atomic_spheres_μB": {"Mo": 1.68, "Cu": 0.52, "Br": 0.12}}, "ground_state": {"method": "r²SCAN+U+rVV10", "program": "dft", "energy_above_hull_meV_per_atom": 110, "band_gap_eV": 0.0, "magnetic_order": "ferrimagnetic"}, "notes_on_the_results": {"notes": ["By itself the majority spin has a gap of 0.31 eV, and the minority spin one of 2.24.", "The band edges were sought over the whole zone, but the least direct gap wasn't.", "HSE06's state is the lowest that the DFT code found in a search among other orbitals, spin states and valences, in the ground state's cell and magnetic order.", "It lies 20 meV per atom below the state that HSE06 reaches without a search, which has no gap.", "Its electrons have less symmetry than the structure, which wasn't relaxed in that state.", "A distortion would probably widen the gap.", "The search can miss a lower state, and doesn't try orders of the charges or orbitals that need a larger cell.", "The gap is from a k-mesh of 98 points, and changes by under 1% on one of 300.", "The remaining notes are on the crystal's structure and ground state.", "The crystal comes out as a metal with its U, which suits insulators: a U favours moments, and an order of charges or orbitals that would open a gap can be missed."]}, "run_times": {"this_property": ["HSE06 single point (8 atoms, 98 k-points, spin-polarised): 68 s on 16 vCPUs (Intel Xeon).", "HSE06 search for a lower state of the electrons (8 atoms, 98 k-points, spin-polarised): 24 min on 16 vCPUs (Intel Xeon).", "HSE06 single point with a search for the band edges (8 atoms, 98 k-points, spin-polarised): 66 s on 16 vCPUs (Intel Xeon).", "HSE06 single point with a search for the band edges, on a denser k-mesh (8 atoms, 300 k-points, spin-polarised): 5.4 min on 16 vCPUs (Intel Xeon).", "Together these used 8.4 vCPU-hours."]}}